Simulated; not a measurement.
{"formula": "MgTi3N4", "space_group": "Cmmm", "property": "orbital make-up of the electronic states", "method": {"name": "r²SCAN, with Löwdin's projections of the states", "program": "our DFT code", "known_error": "In our tests on 61 crystals, our DFT code and VASP agreed within 0.05 eV on a centre and 1 point on a share nine times in ten, but another choice of orbitals often changes a share by 10 to 60% of itself, and typically moves a centre by 0.1 eV, or by 0.3 for an early metal's d and 0.7 for a metal's p."}, "notes": ["Our DFT code projects the states on free atoms' orbitals, made orthogonal by Löwdin's method, and our own script averages over energy, so counts and shares are approximate.", "A shell's centre is the mean energy of the middle 80% of its filled states, over all its element's atoms, and its marks are the means around their 10% and 90% points. Its count includes its share of the bonds, so a formally empty shell has one too.", "What a shell has below the lowest energy that is counted, as in the 2s bands of N, O and F, is left out, so its count can be short.", "Energies are from the Fermi level, and states are counted down to −12 eV. A shell may have gaps between its marks, so its centre is a mean and needn't be a level. Weight in a distant band can pull a mark far out, and the centre too.", "Densities of states are of both spins, and are converged to about 5%, except beside narrow peaks and in dips. Those at the Fermi level are averaged over about 0.1 eV, so beside a steep edge they take in its tail.", "The rest of the states lies in shells that aren't named, such as most elements' outer s, or in no orbital, as between the atoms. Most metals' empty p shells aren't projected on, so their neighbours' counts and shares take in part of that weight."], "values": {"filled_shells": {"Ti 3d": {"electrons_per_atom": 2.4, "centre_eV": -4.22, "lower_mark_eV": -6.7, "upper_mark_eV": -0.5}, "N 2p": {"electrons_per_atom": 4.3, "centre_eV": -4.89, "lower_mark_eV": -6.8, "upper_mark_eV": -3.0}}, "states_at_the_fermi_level_per_eV_per_atom": 0.31, "mean_states_per_eV_per_atom_in_ranges_from_the_fermi_level": {"−1.5 to 0 eV": 0.16, "−0.3 to 0 eV": 0.27, "0 to 0.3 eV": 0.35, "0 to 1.5 eV": 0.51}, "shares_at_the_fermi_level_percent": {"Ti 3d": 83, "N 2p": 15, "the rest": 2}, "states_at_the_fermi_level_per_eV_per_atom_of_its_element": {"Ti 3d": 0.68, "N 2p": 0.093}}, "structure": {"cell": {"a": 6.01, "b": 8.48, "c": 2.995}, "sites": [["Mg", "2a", 0, 0, 0], ["Ti", "2b", 0.5, 0, 0], ["Ti", "4f", 0.25, 0.25, 0.5], ["N", "4h", 0.2583, 0, 0.5], ["N", "4i", 0, 0.2521, 0]], "relaxed_in": "r²SCAN", "starting_structure": "a calculated one from the Alexandria database"}, "ground_state": {"method": "r²SCAN", "program": "our DFT code", "energy_above_hull_meV_per_atom": 0, "magnetic_order": "none"}, "notes_on_the_results": {"notes": ["Within 1.5 eV of the Fermi level the density of states, per eV and atom and averaged over about 0.1 eV, is highest (0.88) at the upper end of that range. Within 1.5 eV of the Fermi level it is lowest (0.058) at the lower end of that range."]}, "run_times": {"this_property": ["Our DFT code, r²SCAN single point with density of states (8 atoms, 588 k-points, 4,312-point k-mesh for the density of states): 13 s on 16 vCPUs (AMD EPYC)."]}}